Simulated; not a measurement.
{"formula": "NaTb(SO4)2·H2O", "space_group": "P3_121", "property": "relaxed structure and formation energy", "method": {"name": "r²SCAN", "program": "our DFT code", "known_error": "On compounds of trivalent lanthanides with 4f in the core in our tests, it missed measured volumes by 1.5% and five formation enthalpies by 0.1 eV per atom on average. Its competing phases and elements may have used any of our builds. Put on one zero, their energies agreed within 0.13 meV per atom in nine of ten, but about one magnetic run in fifty ended in another state."}, "notes": ["A learned potential took the relaxation's first steps, and DFT finished it. No distortion of lower symmetry was looked for, except any that an order of spins or orbitals brings, so the crystal may be unstable against one.", "The hull is built from a list of measured and predicted phases of these elements, in the same method. Most of those were relaxed by a learned potential and then loosely by DFT, which in a few left the potential's cell as it was.", "A label such as O1 counts that element's sites, in the structure's order.", "Our list of phases has no other structure of this formula, so none was compared.", "Tb is calculated as trivalent, with its 4f electrons held in the core, so their moment and levels are left out. Its PAW file is pslibrary's, regenerated with an added f projector that was set by agreement with VASP.", "Holding 4f in the core leaves false steps in formation energy from one lanthanide to the next. In our tests against measurement, and relative to La₂O₃, the sesquioxides in plain r²SCAN are bound too weakly by 0.4 eV for each Pr, 0.25 for Nd and 0.1 for Sm, and too strongly by up to 0.1 for Tb to Er and 0.2 for Tm. Gd's and Lu's, with 4f in the valence, are 0.15 and 0.2 too weak on that scale. The steps are smaller in alloys. The energy above the hull mostly cancels these steps. A frozen 4f shell overstates the lanthanides' contraction. In our r²SCAN tests against measured cells, insulators' volumes were typically 2% too large with Pr or Nd and 1 to 2% too small with Dy to Tm, against 0.5% too large with Y, La or Lu. Tb's filled 4f level can really lie above the anions' bands, and narrow the gap greatly. Tb₂O₃'s measured optical gap is 3.8 eV (quoted by Gillen et al., arXiv:1208.0503), while in our test HSE06 gave 5.1 with Tb's 4f shell frozen.", "The gap in r²SCAN is usually too narrow, unless a real 4f level lies inside it."], "values": {"formation_energy_eV_per_atom": -2.02, "energy_above_hull_meV_per_atom": 0, "band_gap_eV": 6.68, "gap_is_direct": true, "least_direct_gap_eV": 6.68, "density_g_per_cm3": 3.79, "volume_Å3_per_atom": 11.45, "magnetic_order_without_4f_moments": "none", "dimensions_of_bonding": 3, "is_polar": false, "nearest_neighbours_Å": {"H–O": 0.96, "S–O": 1.47, "Na–O": 2.37, "Tb–O": 2.37}, "neighbours": {"Na": "8 O (6 at 2.37 to 2.52 and 2 at 2.90 Å)", "Tb": "9 O at 2.37 to 2.47 Å", "H": "1 O at 0.96 Å, facing 1 O at 2.22 Å (O–H···O 137°)", "S": "4 O (1 at 1.47, 2 at 1.48 and 1 at 1.49 Å)", "O1": "2 H at 0.96 Å (106° apart) and 1 Tb at 2.39 Å", "O2, O3 and O4": "1 S at 1.47 to 1.49 Å, 1 Na at 2.37 to 2.52 Å and 1 Tb at 2.40 to 2.47 Å", "O5": "1 S at 1.48 Å, 1 Tb at 2.37 Å and 1 Na at 2.90 Å"}, "shortest_distances_of_other_pairs_Å": {"Na–Tb": 3.95}, "lowest_mixture_of_other_formulas": [{"formula": "NaTb(SO4)2", "space_group": "P-1", "share_of_atoms": 0.6, "formation_energy_eV_per_atom": -2.251, "structure_is_by_analogy": true}, {"formula": "Tb2(SO4)3·8H2O", "space_group": "C2/c", "share_of_atoms": 0.342, "formation_energy_eV_per_atom": -1.598, "structure_is_from": "the Materials Project"}, {"formula": "Na2SO4", "space_group": "Fddd", "share_of_atoms": 0.058, "formation_energy_eV_per_atom": -1.969, "structure_is_from": "the Materials Project"}], "energy_above_that_mixture_meV_per_atom": -8}, "structure": {"cell": {"a": 6.848, "c": 12.687}, "sites": [["Na", "3a", 0.4733, 0, "1/3"], ["Tb", "3b", 0.4369, 0, "5/6"], ["H", "6c", 0.0425, 0.9506, 0.5432], ["S", "6c", 0.014, 0.4567, 0.4074], ["O", "3b", 0.0878, 0, "5/6"], ["O", "6c", 0.126, 0.3846, 0.9947], ["O", "6c", 0.1274, 0.6209, 0.8503], ["O", "6c", 0.1332, 0.6485, 0.3339], ["O", "6c", 0.1725, 0.414, 0.4682]], "relaxed_in": "r²SCAN", "before_relaxation": {"source": "a calculated one from the Materials Project", "space_group": "P3_121", "cell": {"a": 6.981, "c": 12.798}, "sites": [["Na", "3a", 0.4723, 0, "1/3"], ["Tb", "3b", 0.4413, 0, "5/6"], ["H", "6c", 0.0361, 0.9304, 0.5361], ["S", "6c", 0.0139, 0.4578, 0.407], ["O", "3b", 0.0988, 0, "5/6"], ["O", "6c", 0.1246, 0.386, 0.9946], ["O", "6c", 0.1252, 0.621, 0.8514], ["O", "6c", 0.1323, 0.646, 0.3324], ["O", "6c", 0.1709, 0.4176, 0.4685]]}}, "notes_on_the_results": {"notes": ["Through its 8 O, Na shares edges with 4 Tb and 2 S, and corners with 4 S. Through its 9 O, Tb shares edges with 4 Na and 2 S, and corners with 4 S. Through its 4 O, S shares edges with 1 Na and 1 Tb, and corners with 2 Na and 2 Tb.", "The formation energy is relative to bcc Na, hcp Tb (taken without spin, though weak 5d moments would lower that metal by about 20 meV per atom in r²SCAN with 4f frozen), H₂ molecules, orthorhombic S₈ and O₂ molecules.", "The relaxed crystal is itself among the listed phases, one from the Materials Project, and the Materials Project or the COD lists a sample in its space group.", "No moments survive from a start with parallel spins.", "The band gap is direct, at Γ."]}, "run_times": {"relaxation_and_ground_state": ["The learned potential PET-OMat, first guess at the structure, which DFT may not use (45 atoms): 13 s on 4 vCPUs (AMD EPYC).", "Our DFT code, r²SCAN single point, 2 runs (45 atoms): 24 s (108 k-points) and 27 s (36 k-points, spin-polarised) on 16 vCPUs (AMD EPYC).", "Our DFT code, r²SCAN relaxation (45 atoms, 36 k-points, 7 steps): 31 s on 16 vCPUs (AMD EPYC).", "Our DFT code, r²SCAN single point with band energies, 2 runs (45 atoms, 36 k-points): 17 s (bands at 24 k-points) and 26 s (bands at 19 k-points) on 16 vCPUs (AMD EPYC).", "Together these used 34 vCPU-minutes."]}}